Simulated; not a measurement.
{"formula": "Zr3CoAs2", "space_group": "Pnma", "property": "relaxed structure and formation energy", "method": {"name": "r²SCAN", "program": "dft", "known_error": "On magnetic metals in our tests, it missed measured formation enthalpies by 0.08 eV per atom and volumes by 2% on average. Its competing phases and elements may have used any of our builds. Put on one zero, their energies agreed within 0.13 meV per atom in nine of ten, but about one magnetic run in fifty ended in another state."}, "notes": ["A learned potential took the relaxation's first steps, and DFT finished it. No distortion of lower symmetry was looked for, except any that an order of spins or orbitals brings, so the crystal may be unstable against one.", "The hull is built from a list of measured and predicted phases of these elements, in the same method. Most of those were relaxed by a learned potential and then loosely by DFT, which in a few left the potential's cell as it was.", "In our tests the cohesive energies of 22 transition metals missed by 0.4 eV per atom on average, and a compound carries its elements' errors in proportion.", "The states at the Fermi level are averaged over about 0.1 eV.", "A label such as Zr1 counts that element's sites, in the structure's order.", "The formation energy is relative to ω-Zr (lower in r²SCAN than its usual form), ferromagnetic fcc Co (lower in r²SCAN than its usual form) and black As (not its usual form).", "Our list of phases has no other structure of this formula, so none was compared.", "r²SCAN puts the magnetic metals Cr, Fe and Co too low in energy beside many of their compounds, so one that has been made can seem unstable, most of all where that element is among its competing phases. In our tests, the formation energies of CoSb, Co₂P, Zr₂Co, HfCo₂, FeGe, FeSi and Cr₃Si lay about 0.1 to 0.2 eV per atom above measured ones, but those of Pt's alloys with Cr or Fe (CrPt₃, FePt, FePt₃ and Fe₃Pt) lay about as far below.", "r²SCAN can give a metal moments that are too large, or that the real one lacks, and can choose the wrong order."], "structure": {"cell": {"a": 10.776, "b": 3.793, "c": 10.554}, "sites": [["Zr", "4c", 0.0506, 0.25, 0.1209], ["Zr", "4c", 0.2188, 0.25, 0.7923], ["Zr", "4c", 0.3808, 0.25, 0.0592], ["Co", "4c", 0.1289, 0.25, 0.3721], ["As", "4c", 0.3101, 0.25, 0.4984], ["As", "4c", 0.4818, 0.25, 0.8087]], "relaxed_in": "r²SCAN", "before_relaxation": {"source": "a calculated one from the Alexandria database", "space_group": "Pnma", "cell": {"a": 10.838, "b": 3.807, "c": 10.574}, "sites": [["Zr", "4c", 0.0492, 0.25, 0.1199], ["Zr", "4c", 0.2175, 0.25, 0.7933], ["Zr", "4c", 0.3803, 0.25, 0.0608], ["Co", "4c", 0.1299, 0.25, 0.372], ["As", "4c", 0.3092, 0.25, 0.5005], ["As", "4c", 0.4805, 0.25, 0.8086]]}}, "values": {"formation_energy_eV_per_atom": -0.974, "energy_above_hull_meV_per_atom": 38, "cohesive_energy_eV_per_atom": 5.56, "band_gap_eV": 0.0, "states_at_fermi_level_per_eV_per_atom": 0.53, "unenhanced_sommerfeld_coefficient_mJ_per_K2_per_mol_of_atoms": 1.25, "density_g_per_cm3": 7.43, "volume_Å3_per_atom": 17.97, "magnetic_order": "antiferromagnetic", "kind_of_order_is_decided_in_this_method": true, "net_moment_μB_per_formula_unit": 0.0, "dimensions_of_bonding": 3, "is_polar": false, "nearest_neighbours_Å": {"Co–As": 2.34, "Zr–Co": 2.65, "Zr–As": 2.74}, "neighbours": {"Zr1": "5 As (2 at 2.74, 2 at 2.77 and 1 at 2.88 Å), 1 Co at 2.78 Å and 11 Zr at 3.36 to 3.91 Å", "Zr2": "2 Co at 2.65 Å, 5 As (4 at 2.77 to 2.90 and 1 at 3.25 Å) and 9 Zr at 3.29 to 3.79 Å", "Zr3": "3 Co (2 at 2.74 and 1 at 2.77 Å), 5 As (2 at 2.78, 1 at 2.86 and 2 at 2.87 Å) and 6 Zr at 3.29 to 3.62 Å", "Co": "3 As (2 at 2.34 and 1 at 2.36 Å) and 6 Zr at 2.65 to 2.78 Å", "As1": "1 Co at 2.36 Å and 8 Zr (7 at 2.74 to 2.90 and 1 at 3.25 Å)", "As2": "2 Co at 2.34 Å (108° apart) and 7 Zr at 2.77 to 2.86 Å"}, "shortest_distances_of_other_pairs_Å": {"Co–Co": 3.79}, "lowest_mixture_of_other_formulas": [{"formula": "Zr3As2", "space_group": "Pnma", "share_of_atoms": 0.616, "formation_energy_eV_per_atom": -1.201, "structure_is_from": "the Materials Project"}, {"formula": "Zr6Co23", "space_group": "Fm-3m", "share_of_atoms": 0.21, "formation_energy_eV_per_atom": -0.195, "structure_is_from": "the Materials Project"}, {"formula": "ZrAs", "space_group": "P6_3/mmc", "share_of_atoms": 0.174, "formation_energy_eV_per_atom": -1.332, "structure_is_from": "the Materials Project"}], "energy_above_that_mixture_meV_per_atom": 38}, "notes_on_the_results": {"notes": ["Through its 5 As, Zr1 shares edges with 11 Zr and 1 Co, and corners with 11 Zr (Zr–As–Zr 128 to 153°) and 5 Co. Through its 5 As, Zr2 shares a face with 1 Zr, edges with 7 Zr and 2 Co, and corners with 16 Zr (Zr–As–Zr 82 to 154°) and 3 Co. Through its 5 As, Zr3 shares a face with 1 Zr, edges with 8 Zr and 3 Co, and corners with 13 Zr (Zr–As–Zr 122 to 153°) and 2 Co. Through its 3 As, Co shares edges with 6 Zr, and corners with 10 Zr and 2 Co (Co–As–Co 108°).", "The relaxed crystal is itself among the listed phases, one from Alexandria."]}, "run_times": {"relaxation_and_ground_state": ["The learned potential PET-OMat, first guess at the structure, which DFT may not use (24 atoms): 8 s on 4 vCPUs (Intel Xeon).", "r²SCAN single point, 6 runs: from 19 s (24 atoms, 84 k-points, light settings) to 5.3 min (24 atoms, 84 k-points, spin-polarised, light settings) on 4 vCPUs (Intel Xeon), summing to 14 min.", "r²SCAN single point, 11 runs (spin-polarised): from 29 s to 2.8 min (both of those: 24 atoms, 84 k-points, light settings) on 16 vCPUs, summing to 13 min.", "r²SCAN single point, 2 runs (48 atoms, 54 k-points, spin-polarised, light settings): 5 s each on one H100 GPU.", "r²SCAN relaxation, 2 runs (spin-polarised): 87 s (48 atoms, 54 k-points, 5 steps) and 2.3 min (24 atoms, 90 k-points, 6 steps) on 16 vCPUs (AMD EPYC).", "r²SCAN single point with band energies (48 atoms, 120 k-points, bands at 114 k-points, spin-polarised): 4.1 min on 16 vCPUs (AMD EPYC).", "Together these used 6.5 vCPU-hours and 10 s of an H100."]}}